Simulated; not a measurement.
{"formula": "SnAs3", "space_group": "Pmm2", "property": "optical response and colour of a metal", "method": {"name": "r²SCAN", "program": "dft", "known_error": "In our tests on 21 metals, its reflectance near 633 nm missed the measured one by 4 percentage points in the median, but by 19 to 28 in copper, TiN and AuAl₂, and in an earlier test by 38 in VN."}, "notes": ["The spectrum is that of independent particles, without local fields or spin–orbit coupling. The free electrons' damping isn't calculated, but taken as 0.1 eV. The transitions between bands are smeared by 0.1 eV, and their lifetimes, which would smooth peaks and dips, are left out.", "A reflectance is a flat surface's at normal incidence, and the colour is that of its mirror reflection in daylight. They and ε are means over polarisations. The film is free-standing and has that mean ε, and the sunlight is AM1.5G. The sphere is far smaller than the wavelength, and a value for a range is a mean over photon energy. The dip is the lowest clear local minimum from 390 to 750 nm, and its place is only rough.", "The lowest plasmon is taken as the first energy at which ε₁ rises through zero with an ε₂ under 2, or under 5 if that zero is sharp. The strongest peak of energy loss can lie far higher. Over 8 eV ε₁ often grazes zero, so the plasmon can be many eV wide, and another zero could have counted. Its energy hasn't been tested against measurement."], "values": {"unscreened_plasma_energy_of_free_electrons_eV": 5.94, "least_unscreened_plasma_energy_over_polarisations_eV": 3.44, "polarisation_of_plasmon_and_onset": "along b", "lowest_plasmon_eV": 16.96, "interband_onset_eV": null, "reflectance_percent": {"450 nm": 64, "550 nm": 62, "633 nm": 67, "650 nm": 67}, "permittivity_at_633_nm": {"ε1": -5.1, "ε2": 31}, "dip_in_reflectance": {"wavelength_nm": 520, "reflectance_percent": 61}, "interband_ε2": {"0.5 eV": 30, "0.75 eV": 14, "1 eV": 13, "1.25 eV": 20, "1.5 eV": 31, "2 eV": 29, "3 eV": 17, "5 eV": 7.1}, "plasmonic_quality_−ε1/ε2_at_633_nm": 0.17, "colour_CIELAB": {"L*": 84, "a*": 4, "b*": 0, "C*": 4}, "sunlight_absorbed_by_an_opaque_piece_percent": 36, "daylight_through_a_10_nm_film_percent": 17, "width_of_hyperbolic_range_eV": 0.6, "absorption_of_a_small_sphere_in_water_um2_per_um3": {"400 to 700 nm": 9.5, "700 to 1350 nm": 2.4}, "mean_interband_ε2_from_800_to_2500_nm": 19}, "structure": {"cell": {"a": 3.878, "b": 5.532, "c": 4.343}, "sites": [["Sn", "1a", 0, 0, 0], ["As", "1b", 0, 0.5, 0.1375], ["As", "1c", 0.5, 0, 0.5709], ["As", "1d", 0.5, 0.5, 0.5084]], "relaxed_in": "r²SCAN", "starting_structure": "a calculated one from the Alexandria database"}, "ground_state": {"method": "r²SCAN", "program": "dft", "energy_above_hull_meV_per_atom": 78, "magnetic_order": "none"}, "notes_on_the_results": {"notes": ["The free electrons' plasma energy is 5.94 eV (4.0 along a, 8.8 along b and 3.4 along c). The plasmon is given for light polarised along b, where the crystal conducts best. With the transitions between bands, the lowest plasmon lies at 16.96 eV, where that polarisation's ε₁ rises through zero and ε₂, with the free electrons' part, is 0.25.", "Up to 8 eV, the mean ε₂ of the transitions between bands has a local peak of 36 at 1.7 eV. For light polarised along b, the ε₂ of the transitions between bands is already over 1 at 0.3 eV, the lowest energy that is looked at, so no onset is given. A clear window, in which it stays under 1 just above the plasmon, is looked for only where the plasmon lies under 5 eV.", "At 633 nm, by axis, ε is 4.9 + 34i along a, −28 + 21i along b and 7.5 + 37i along c. Depending on the polarisation, it reflects 60% along a, 81% along b and 61% along c, a contrast of 21 points.", "The absorption of a small sphere of it in water has no strong, clear peak between 0.5 and 5 eV, but rises to 76 μm² per μm³ by 5 eV. The sphere's plasmon needs ε₁ near −3.5 and a small ε₂.", "From 0.74 eV to 1.34 eV the crystal is hyperbolic: ε₁ is negative for one polarisation and positive for another, and in both larger in size than ε₂. The loss matters least at 1.00 eV, where ε is 21 + 22i along a, −75 + 21i along b and 22 + 8.3i along c. Its lower end is set by the positive ε₁, and just beyond it ε is 7.8 + 8.3i along c. Its upper end is set by the negative ε₁, and just beyond it ε is −24 + 24i along b.", "The remaining notes are on the crystal's structure and ground state.", "Another structure of this formula, one built by analogy with a form of SnP₃, in space group R-3m, lies 78 meV per atom below the crystal."]}, "run_times": {"this_property": ["r²SCAN single point with independent-particle optics (4 atoms, 648 k-points, 324-point k-mesh for the optics, 57 bands, k·p interpolation between the k-points): 72 s on 4 vCPUs (Intel Xeon)."]}}